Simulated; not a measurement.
{"formula": "WF5", "space_group": "C2/c", "property": "refractive index and optical absorption", "method": {"name": "r²SCAN+U+rVV10 by independent particles, moved to HSE06's gap, without excitons, local fields, phonons or spin–orbit coupling", "program": "dft", "known_error": "We have no test on magnets, and in our tests on 54 other crystals with direct gaps over 1.2 eV, it missed the refractive index measured below the gap by 3% on average."}, "notes": ["Those differ slightly, which adds to the error of any difference between the runs, and can by itself fail a check.", "In a magnet one shift for all transitions is crude, and those within an ion's own shell, which colour many such crystals, are missing. Local fields would lower the index and the absorption most for light polarised perpendicular to its chains. If p, d or f levels of W form a band edge, spin–orbit coupling mixes them, which can brighten a weak or forbidden transition, though not one that parity forbids, and can shrink the spread between polarisations.", "Spin–orbit coupling, which is left out, may change the gap and this spectrum.", "The onsets share the error of HSE06's gap. In our one test on a magnet of a 4d or 5d metal HSE06's gap was about 2 eV wider than the measured one, and in 44 magnetic insulators of 3d metals it missed by 0.7 eV on average.", "Coordinates of k are in the reciprocal axes of the conventional cell.", "The remaining notes are on the crystal's structure and ground state.", "The magnetic orders were compared without spin–orbit coupling, which is strong on W, and can change which is lowest.", "r²SCAN+U+rVV10 can choose the wrong magnetic order, or give one to a crystal that really has none.", "A U can give moments to a compound with one d electron that really has none, as it does the metal SrVO₃, and VO₂, whose ions really pair."], "caution": "Some of these results are doubtful; see the notes after them.", "values": {"refractive_index_at_long_wavelengths": 1.68, "electronic_permittivity": 2.82, "refractive_index_at_589_nm": 1.71, "refractive_index_at_589_nm_by_polarisation": {"at 45° from c": 1.64, "along b": 1.72, "at 28° from a": 1.76}, "birefringence_at_long_wavelengths": 0.106, "birefringence_at_589_nm": 0.121, "abbe_number": null, "onset_of_direct_absorption_at_1_per_μm_eV": 2.64, "onset_above_band_gap_eV": 0.95, "onset_of_direct_absorption_at_10_per_μm_eV": 5.48, "direct_absorption_at_589_nm_per_μm": 0.75, "efficiency_of_an_ideal_solar_cell_0.5_μm_thick_by_direct_absorption_percent": 9.7}, "structure": {"cell": {"a": 5.239, "b": 9.047, "c": 7.238, "beta": 107.24}, "sites": [["W", "4c", 0.25, 0.25, 0], ["F", "4e", 0, 0.6734, 0.25], ["F", "8f", 0.0372, 0.1548, 0.4503], ["F", "8f", 0.178, 0.4076, 0.1415]], "relaxed_in": "r²SCAN+U+rVV10 (U = 3 eV on W)", "starting_structure": "a calculated one from the Materials Project"}, "ground_state": {"method": "r²SCAN+U+rVV10", "program": "dft", "energy_above_hull_meV_per_atom": 66, "magnetic_order": "ferromagnetic", "kind_of_order_is_decided_in_this_method": false}, "notes_on_the_results": {"notes": ["Every transition is moved down by 0.04 eV, which makes the least direct gap 1.76 eV, as in HSE06. The band gap in HSE06 is 1.69 eV, and without phonons nothing is absorbed between the two.", "The transition across r²SCAN+U+rVV10's least direct gap, at a point near k = (0.56, 0.06, −0.61), is forbidden or nearly so: its Kane energy 2|p|²/m is under 0.01 eV. No transition at that point up to 3.0 eV higher has a mean Kane energy of 1 eV.", "Direct absorption that is under 1 per μm, but can still matter in a thick piece, begins at the least direct gap of 1.76 eV.", "Some polarisation reaches 1 per μm at 1.86 eV, but from 2.79 to 3.92 eV none does, and only at 5.36 eV do they all. The first polarisation lies at 51° from c and the last at 18° from a, 74° apart. In between, the strongest absorption falls back to 0.00 per μm, at 3.32 eV.", "Up to 9 eV, the mean ε₂, smoothed, has a peak of 3.8 at 6.9 eV.", "Light of 589 nm lies above the direct gap, so the index there is the real part of a complex one, which we haven't tested and which can change fast with the wavelength. The mean index doesn't rise from 656 nm to 486, where it is 1.73 and 1.72, so it has no Abbe number.", "Sunlight (AM1.5G) offers 22.6 mA/cm² above the band gap of 1.69 eV, of which a film 500 nm thick on a mirror, with no reflection at its front, absorbs 7.7 by direct transitions. With only the radiative loss of a perfect absorber with that gap, a film's efficiency would be 9.7%.", "A weaker band lies below the main absorption, and the onset at 1 per μm may be either's.", "The remaining notes are on the crystal's structure and ground state.", "The crystal's relaxation began in space group P2_1/c with 24 atoms in the primitive cell, and ended within 0.03 Å of the higher symmetry of space group C2/c.", "Another structure of this formula, one built by analogy with a form of MoF₅, in space group C2/m, lies 62 meV per atom below the crystal.", "The magnetic order is undecided, since the lowest states are too close to rank with confidence.", "The gap in r²SCAN+U+rVV10 may be too narrow, but a U on Mo or W can also open a gap in a crystal that is really a metal."]}, "run_times": {"this_property": ["HSE06 single point with band energies (12 atoms, 45 k-points, bands at 7 k-points, spin-polarised): 46 s on 16 vCPUs (AMD EPYC).", "PBEsol+U single point, 2 runs (12 atoms, 18 k-points, spin-polarised): 8 to 9 s each on 4 vCPUs (AMD EPYC).", "PBEsol+U search for the lowest filling of the orbitals (12 atoms, 18 k-points, spin-polarised, light settings): 62 s on 4 vCPUs (AMD EPYC).", "HSE06 single point with band energies (12 atoms, 45 k-points, bands at 7 k-points, spin-polarised): 2.8 min on 16 vCPUs (AMD EPYC).", "r²SCAN+U+rVV10 single point with independent-particle optics, 2 runs (12 atoms, 245 k-points, spin-polarised): 32 s (1 k-point for the optics, 28 empty bands) and 2.6 min (46 empty bands) on 16 vCPUs (AMD EPYC).", "Together these used 1.9 vCPU-hours."]}}